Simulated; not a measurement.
{"material": "amorphous SiO₂/largely crystalline HfO₂ with an oxide layer of 50% Ag and 50% Sn", "family": "dipole layers between amorphous silica and largely crystalline hafnia", "design": {"dopant": "Ag", "codopant": "Sn", "share": 50}, "added_cations_1e14_per_cm2": {"Ag": 3.63, "Sn": 3.63}, "method": "Learned potentials made this structure. NEP89 quenched the two films, and PET-MAD relaxed them, and then, with every mass set to 25 u, melted the middle of the stack at 5000 K, held it at 3200 K for 4.5 ps, cooled it to 1400 K in 9 ps and then to 100 K, and relaxed it. r²SCAN at 500 eV (PAW, Γ point, dipole correction) then relaxed it for up to 12 steps, towards 0.12 eV/Å. Atoms tagged 0 stayed where the potentials put them, and those tagged 2 moved as one body. The undoped stacks' and crystalline oxides' values were calculated beforehand in the DFT code, with the same PAW files. A threshold shift is the vacuum step of a blank, which is the same stack with a layer of HfO₂, less this stack's.", "check_against_measurements": "This method missed its check: for six elements, differences between mean shifts were 0.32 V off, where 0.25 was allowed and predicting no change gives 0.44. That supports a large change's direction, and not its size. The other quantities are unchecked. No measured shift was compared for Ag. No measured shift was compared for Sn.", "limits": "There is no silicon channel, gate metal or fixed charge, and the layer was put at the interface by hand. The potentials have no explicit long-range electrostatics. PET-MAD's energies favour large dipoles more than r²SCAN's do, so it probably exaggerates differences between layers. The slab's free faces can set its gap. The melt's height is fixed by an assumed volume for each oxide, which the added thickness mostly repeats.", "note": "This is one small glass. Its step scatters from glass to glass by 0.6 to 1.2 V, depending on the layer, so only the mean of many is a prediction. A state's shares are as the DFT code divides it among the atoms, and another division would give other shares.", "zero_of_the_shifts": "The blank only adds HfO₂ to HfO₂, which should shift nothing, yet its vacuum step lies 0.26 ± 0.05 V from that of the stack with no layer, for an unknown cause. So the zero of these shifts is unsure by about that much, and those from the blank were mostly more negative than the measured ones.", "threshold_shift_of_all_cells_V": {"mean": -0.548, "standard_error": 0.089, "cells": 108, "mean_from_the_stack_with_no_layer": -0.274}, "r2SCAN": {"vacuum_step_hafnia_less_silica_eV": -1.129, "slab_gap_eV": 2.176, "highest_filled_state_shares": {"O": 0.43, "Si": 0.01, "Hf": 0.01, "Sn": 0.01, "Ag": 0.54}, "lowest_empty_state_shares": {"O": 0.38, "Si": 0.02, "Hf": 0.02, "Sn": 0.06, "Ag": 0.52}, "threshold_shift_V": -0.497, "largest_force_left_eV_per_angstrom": 0.108, "dopants": {"Ag": {"effective_coordination_number": 2.52, "oxygen_bond_angstrom": 2.258, "share_of_its_oxygens_on_Si": 0.5, "share_of_its_oxygens_on_Hf": 0.62}, "Sn": {"effective_coordination_number": 4.31, "oxygen_bond_angstrom": 1.992, "share_of_its_oxygens_on_Si": 0.44, "share_of_its_oxygens_on_Hf": 0.5}}, "Si_O_Si_bridges": 43, "oxygens_on_one_Si": 10, "O_O_bonds": 0}, "structure_from_the_learned_potentials": {"cell_angstrom": [10.5, 10.5, 29.0], "elements": "O Si O O O O O O O O O O O Si Si Si O O Si Si O O O O Si Si O Si Si O Si O Si O O O O Si O Si Si O O O Si O O O O O Si O O O O O O O Si O Si O Si O O Si Si Si Si O O O O Hf O O O Hf O O O Hf O O Hf O O Hf Hf O O Hf O O O O Hf O O O O Hf Hf O Hf O Hf Hf O Hf O O O Hf O O Hf O O Hf O O O Hf Hf O Hf O O O O Hf Hf O O Hf O O O O O Hf O O O O Sn O O O Sn O Sn Ag O O Ag Ag O Ag O Sn", "tags": "100110001110111100110010000011100110110001111101011010011110000111001100121121222111221122211111122121222221211212221121221121112212211221112221111111111111111111", "positions_angstrom": [[8.815, 7.601, 12.942], [8.002, 7.991, 6.081], [7.133, 3.147, 7.451], [8.22, 6.246, 9.132], [1.828, 4.92, 10.492], [8.863, 3.274, 5.544], [6.727, 7.056, 5.694], [1.797, 2.548, 8.53], [10.128, 6.224, 11.13], [3.273, 3.436, 12.374], [4.082, 1.636, 10.545], [3.029, 1.208, 6.616], [3.504, 9.664, 15.834], [0.466, 2.649, 15.131], [9.194, 1.657, 13.053], [2.246, 4.162, 13.362], [7.755, 9.486, 5.419], [6.931, 1.698, 5.195], [4.319, 3.058, 11.217], [4.456, 6.223, 14.259], [6.109, 5.636, 7.827], [7.339, 0.576, 7.555], [8.27, 0.544, 13.783], [2.779, 5.827, 8.432], [5.842, 5.8, 6.24], [6.678, 1.872, 8.322], [9.803, 2.257, 7.999], [6.895, 0.259, 5.996], [4.9, 7.395, 11.3], [0.8, 4.544, 12.712], [0.408, 4.798, 11.15], [10.271, 7.116, 8.212], [10.006, 3.238, 6.681], [4.942, 7.039, 12.901], [5.799, 3.037, 11.883], [5.298, 10.439, 5.998], [7.164, 4.263, 10.095], [7.143, 2.927, 10.996], [10.113, 4.796, 7.127], [2.876, 5.554, 6.832], [8.895, 7.682, 8.87], [7.063, 1.758, 9.868], [9.718, 2.765, 14.11], [0.226, 3.539, 16.425], [9.65, 7.747, 11.584], [0.28, 8.913, 11.721], [8.03, 8.326, 7.665], [4.277, 4.292, 10.115], [1.516, 6.285, 6.247], [5.644, 5.074, 14.389], [0.691, 10.45, 11.308], [4.183, 9.732, 8.164], [9.204, 9.604, 18.196], [0.881, 2.665, 6.032], [4.234, 6.1, 6.109], [8.894, 8.426, 10.276], [3.494, 6.843, 10.72], [5.0, 8.988, 11.069], [3.173, 5.475, 9.92], [3.01, 3.944, 6.639], [10.464, 6.344, 6.788], [6.355, 4.455, 5.424], [4.367, 0.51, 7.202], [10.373, 3.458, 10.337], [0.291, 0.777, 9.926], [6.778, 5.644, 9.338], [2.219, 2.569, 6.951], [7.271, 3.165, 5.839], [0.328, 2.274, 9.268], [6.018, 6.595, 10.434], [9.401, 7.14, 5.782], [5.075, 1.674, 8.104], [6.661, 4.598, 17.126], [9.141, 10.088, 23.377], [3.901, 10.009, 20.105], [0.434, 9.794, 19.926], [5.641, 8.624, 21.984], [8.923, 5.992, 19.67], [2.141, 0.847, 21.797], [2.142, 3.373, 21.986], [7.392, 0.882, 23.753], [7.27, 8.779, 18.105], [7.462, 2.378, 16.347], [9.052, 7.138, 17.994], [7.39, 7.506, 22.274], [3.89, 6.132, 23.745], [0.004, 0.908, 12.432], [3.66, 3.151, 18.351], [2.142, 10.09, 23.379], [3.892, 8.94, 23.805], [9.139, 0.842, 21.794], [5.494, 0.6, 19.65], [7.458, 2.009, 20.156], [1.831, 4.196, 18.903], [2.091, 1.614, 17.923], [5.756, 7.29, 17.955], [7.518, 3.137, 18.398], [3.892, 0.882, 23.749], [2.142, 8.623, 21.987], [7.274, 10.032, 19.708], [5.642, 6.099, 21.792], [2.396, 6.02, 19.601], [3.891, 2.257, 22.278], [9.141, 3.368, 21.989], [5.642, 4.841, 23.374], [7.388, 3.692, 23.804], [3.89, 7.508, 22.276], [0.329, 2.973, 18.325], [7.39, 8.94, 23.801], [4.009, 8.34, 17.275], [3.728, 2.018, 20.125], [0.393, 3.689, 23.804], [7.403, 7.366, 20.093], [5.642, 10.091, 23.377], [9.143, 8.619, 21.986], [0.389, 6.13, 23.754], [9.145, 0.5, 19.716], [3.94, 7.211, 20.188], [9.145, 6.092, 21.793], [2.208, 0.416, 19.772], [2.136, 6.096, 21.795], [3.892, 3.691, 23.804], [3.944, 3.626, 16.486], [0.331, 8.422, 18.352], [0.391, 7.502, 22.279], [2.368, 7.068, 17.922], [5.677, 6.152, 19.63], [2.22, 9.524, 18.153], [0.392, 8.939, 23.805], [7.391, 6.133, 23.745], [5.562, 2.236, 18.336], [2.141, 4.84, 23.377], [7.39, 2.255, 22.279], [0.414, 6.924, 19.929], [4.191, 4.854, 19.272], [0.392, 2.254, 22.278], [5.641, 3.374, 21.983], [5.41, 9.784, 17.977], [7.19, 4.805, 19.705], [0.416, 1.903, 20.138], [5.644, 0.848, 21.797], [9.142, 4.839, 23.378], [0.389, 0.88, 23.749], [9.405, 4.3, 18.749], [2.285, 10.256, 11.241], [1.888, 3.106, 14.504], [7.058, 0.698, 15.351], [0.582, 8.817, 16.293], [0.557, 1.054, 15.447], [5.503, 1.736, 14.718], [5.738, 3.476, 15.718], [8.354, 2.553, 11.976], [3.867, 10.258, 10.115], [1.695, 7.13, 15.318], [2.96, 5.534, 13.954], [7.388, 9.439, 16.138], [7.387, 6.186, 13.576], [9.394, 8.588, 14.849], [4.254, 7.126, 15.569], [8.117, 6.038, 16.272], [9.144, 1.786, 18.19], [1.856, 10.499, 16.396]]}, "structure_after_r2SCAN": {"cell_angstrom": [10.5, 10.5, 29.0], "elements": "O Si O O O O O O O O O O O Si Si Si O O Si Si O O O O Si Si O Si Si O Si O Si O O O O Si O Si Si O O O Si O O O O O Si O O O O O O O Si O Si O Si O O Si Si Si Si O O O O Hf O O O Hf O O O Hf O O Hf O O Hf Hf O O Hf O O O O Hf O O O O Hf Hf O Hf O Hf Hf O Hf O O O Hf O O Hf O O Hf O O O Hf Hf O Hf O O O O Hf Hf O O Hf O O O O O Hf O O O O Sn O O O Sn O Sn Ag O O Ag Ag O Ag O Sn", "tags": "100110001110111100110010000011100110110001111101011010011110000111001100121121222111221122211111122121222221211212221121221121112212211221112221111111111111111111", "positions_angstrom": [[8.728, 7.673, 12.923], [8.002, 7.991, 6.081], [7.133, 3.147, 7.451], [8.237, 6.234, 9.113], [1.809, 5.055, 10.557], [8.863, 3.274, 5.544], [6.727, 7.056, 5.694], [1.797, 2.548, 8.53], [10.063, 6.21, 11.202], [3.21, 3.328, 12.306], [4.118, 1.598, 10.513], [3.029, 1.208, 6.616], [3.599, 9.607, 15.743], [0.46, 2.559, 15.106], [9.195, 1.601, 13.012], [2.233, 4.062, 13.335], [7.755, 9.486, 5.419], [6.931, 1.698, 5.195], [4.311, 3.026, 11.185], [4.481, 6.114, 14.212], [6.109, 5.636, 7.827], [7.339, 0.576, 7.555], [8.288, 0.442, 13.66], [2.779, 5.827, 8.432], [5.842, 5.8, 6.24], [6.678, 1.872, 8.322], [9.803, 2.257, 7.999], [6.895, 0.259, 5.996], [4.94, 7.389, 11.292], [0.777, 4.483, 12.728], [0.39, 4.809, 11.178], [10.271, 7.116, 8.212], [10.006, 3.238, 6.681], [4.935, 6.989, 12.878], [5.786, 3.039, 11.86], [5.298, 10.439, 5.998], [7.17, 4.254, 10.087], [7.142, 2.922, 10.993], [10.113, 4.796, 7.127], [2.876, 5.554, 6.832], [8.895, 7.682, 8.87], [7.065, 1.757, 9.863], [9.69, 2.677, 14.114], [0.253, 3.511, 16.363], [9.613, 7.758, 11.588], [0.261, 8.908, 11.702], [8.03, 8.326, 7.665], [4.237, 4.285, 10.114], [1.516, 6.285, 6.247], [5.672, 4.978, 14.288], [0.699, 10.436, 11.28], [4.183, 9.732, 8.164], [9.283, 9.515, 18.096], [0.881, 2.665, 6.032], [4.234, 6.1, 6.109], [8.864, 8.423, 10.273], [3.546, 6.893, 10.65], [5.067, 8.99, 11.092], [3.166, 5.5, 9.926], [3.01, 3.944, 6.639], [10.464, 6.344, 6.788], [6.355, 4.455, 5.424], [4.367, 0.51, 7.202], [10.41, 3.471, 10.327], [0.293, 0.772, 9.906], [6.796, 5.637, 9.33], [2.219, 2.569, 6.951], [7.271, 3.165, 5.839], [0.333, 2.275, 9.265], [6.067, 6.587, 10.445], [9.401, 7.14, 5.782], [5.075, 1.674, 8.104], [6.94, 4.454, 16.853], [9.239, 9.996, 23.278], [4.007, 9.937, 19.986], [0.53, 9.718, 19.826], [5.739, 8.533, 21.885], [9.01, 5.905, 19.572], [2.239, 0.756, 21.698], [2.24, 3.281, 21.886], [7.49, 0.79, 23.654], [7.356, 8.697, 18.001], [7.486, 2.09, 16.298], [9.169, 7.042, 17.903], [7.488, 7.414, 22.174], [3.987, 6.041, 23.646], [0.047, 0.918, 12.4], [3.775, 3.086, 18.246], [2.239, 9.998, 23.279], [3.99, 8.849, 23.706], [9.237, 0.75, 21.695], [5.6, 0.532, 19.549], [7.581, 1.928, 20.052], [1.942, 4.112, 18.823], [2.195, 1.543, 17.811], [5.84, 7.218, 17.854], [7.643, 3.032, 18.263], [3.989, 0.79, 23.65], [2.239, 8.531, 21.887], [7.361, 9.954, 19.6], [5.74, 6.007, 21.693], [2.485, 5.94, 19.5], [3.989, 2.166, 22.179], [9.239, 3.276, 21.89], [5.739, 4.75, 23.275], [7.486, 3.6, 23.705], [3.988, 7.417, 22.176], [0.446, 2.896, 18.253], [7.488, 8.848, 23.701], [4.09, 8.272, 17.186], [3.818, 1.946, 20.016], [0.49, 3.597, 23.705], [7.494, 7.287, 19.997], [5.74, 9.999, 23.278], [9.241, 8.528, 21.887], [0.486, 6.038, 23.655], [9.232, 0.42, 19.616], [4.018, 7.143, 20.084], [9.242, 6.0, 21.694], [2.31, 0.344, 19.676], [2.233, 6.005, 21.696], [3.99, 3.6, 23.704], [4.107, 3.502, 16.373], [0.419, 8.346, 18.281], [0.488, 7.411, 22.18], [2.429, 6.998, 17.827], [5.763, 6.107, 19.546], [2.31, 9.459, 18.054], [0.49, 8.847, 23.706], [7.488, 6.041, 23.646], [5.671, 2.206, 18.288], [2.239, 4.749, 23.278], [7.488, 2.163, 22.18], [0.511, 6.851, 19.844], [4.294, 4.818, 19.098], [0.489, 2.162, 22.179], [5.739, 3.283, 21.884], [5.517, 9.734, 17.85], [7.254, 4.745, 19.489], [0.524, 1.818, 20.043], [5.742, 0.757, 21.697], [9.239, 4.748, 23.278], [0.487, 0.788, 23.65], [9.531, 4.197, 18.739], [2.288, 10.206, 11.186], [1.884, 2.982, 14.454], [7.068, 0.487, 15.224], [0.687, 8.736, 16.223], [0.562, 0.972, 15.456], [5.614, 1.629, 14.516], [5.883, 3.33, 15.572], [8.364, 2.542, 11.959], [3.904, 10.217, 10.121], [1.683, 6.867, 15.358], [2.988, 5.411, 13.915], [7.442, 9.234, 15.995], [7.395, 6.166, 13.558], [9.606, 8.307, 14.804], [4.278, 7.016, 15.52], [8.447, 5.885, 16.114], [9.272, 1.7, 18.087], [1.943, 10.429, 16.299]]}, "run_times": ["melt and quench of 2 cells with the learned potential PET-MAD, 64 runs (162 atoms): 2,588 to 4,811 s each on 4 vCPUs (AMD EPYC, Intel Xeon).", "r²SCAN relaxation, 127 runs (162 atoms): 123 to 1,212 s each on 16 vCPUs (AMD EPYC, Intel Xeon).", "HSE06 single point, 3 runs (162 atoms): 427 to 565 s each on 16 vCPUs (AMD EPYC)."]}